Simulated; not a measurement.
{"formula": "Hf6Co2N", "space_group": "P2_1/c", "property": "Bader charges", "method": {"name": "r²SCAN, with Bader's analysis of the density", "program": "our DFT code", "known_error": "In our tests on over 100 crystals, our DFT code's and VASP's mean charges of an element differed by 0.01 e in the median, and by about 0.3 e at most, in perchlorates, where our DFT code's match a calculation with all the electrons."}, "notes": ["Sites are numbered by element in the order of the structure's list, and are given only where an element's atoms differ by 0.05 e or more.", "A Bader charge is not an oxidation state: in a salt it's usually smaller, and in an alloy it also counts how the atoms share the space.", "Our own script averages the atoms' charges, and gives any maximum of the density on a bond between two like atoms of a non-metal or metalloid to those atoms.", "Electrons between the atoms, as in an electride, count as an atom's unless the density has a maximum there.", "The values leave out spin–orbit coupling."], "structure": {"cell": {"a": 5.728, "b": 6.201, "c": 10.341, "beta": 121.87}, "sites": [["Hf", "4e", 0.1078, 0.0323, 0.244], ["Hf", "4e", 0.2403, 0.6825, 0.0609], ["Hf", "4e", 0.3776, 0.1815, 0.063], ["Co", "4e", 0.3111, 0.1025, 0.7566], ["N", "2a", 0, 0, 0]], "relaxed_in": "r²SCAN", "starting_structure": "a calculated one from the Alexandria database"}, "values": {"mean_charges_e": {"Hf": 1.1, "Co": -2.32, "N": -1.98}, "charges_of_unlike_sites_e": {"Hf1": 1.16, "Hf2": 1.0, "Hf3": 1.15}, "mean_basin_volumes_Å3": {"Hf": 16.8, "Co": 21.5, "N": 11.8}}, "ground_state": {"method": "r²SCAN", "program": "our DFT code", "energy_above_hull_meV_per_atom": 64, "magnetic_order": "none"}, "run_times": {"this_property": ["Our DFT code, r²SCAN single point with Bader charges (18 atoms, 280 k-points): 1.8 min on 16 vCPUs (Intel Xeon)."]}}